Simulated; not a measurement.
{"formula": "Y4IrIn", "space_group": "F-43m", "property": "phonon-limited electrical resistivity", "method": {"name": "An attempt at harmonic phonons and their coupling to each spin's electrons by linear response in PBEsol, without spin–orbit coupling", "program": "dft", "known_error": "It leaves out magnons and disorder of the spins, and in our tests it gave 0.24 to 0.79 times the measured resistivities of seven magnets that are ordered at 300 K, and Fe's current a polarisation of 21%, against 77% measured in a film (arXiv:2412.20531)."}, "notes": ["It's in PBEsol since we don't run r²SCAN's linear response on magnets."], "caution": "The crystal's structure or ground state is in some doubt; see the notes after the results.", "structure": {"cell": {"a": 13.688}, "sites": [["Y", "16e", 0.0987, 0.0987, 0.0987], ["Y", "24f", 0.3093, 0, 0], ["Y", "24g", 0.5581, 0.25, 0.25], ["Ir", "16e", 0.8907, 0.8907, 0.8907], ["In", "16e", 0.333, 0.333, 0.333]], "relaxed_in": "r²SCAN", "starting_structure": "a calculated one from the Materials Project"}, "values": {"resistivity_300K_microohm_cm": null}, "ground_state": {"method": "r²SCAN", "program": "dft", "energy_above_hull_meV_per_atom": 7, "magnetic_order": "ferromagnetic", "kind_of_order_is_decided_in_this_method": false}, "notes_on_the_results": {"notes": ["No value is given. PBEsol loses its moments, so the response would be of another state than the ground state's. Either state may be the real one.", "The remaining notes are on the crystal's structure and ground state.", "DFT often gives a metal weak moments that the real one lacks, so this one's may not be real.", "The moments vanish in a run with spin–orbit coupling, so the magnetic order that is given may exist only without it."]}, "run_times": {"this_property": ["PBEsol single point, 2 runs (24 atoms): 36 s (6×6×6 k-mesh) and 43 s (16 k-points, spin-polarised) on 4 vCPUs (Intel Xeon).", "PBEsol single point (24 atoms, 6×6×6 k-mesh, spin-polarised): 36 s on 16 vCPUs (Intel Xeon).", "PBEsol relaxation (24 atoms, 4×4×4 k-mesh, 5 steps): 17 s on 16 vCPUs (Intel Xeon).", "Together these used 19 vCPU-minutes."]}}